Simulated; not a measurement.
{"material": "amorphous Fe₇₂P₁₂B₁₁W₅", "nominal_atomic_percent": {"B": 11.0, "Fe": 72.0, "P": 12.0, "W": 5.0}, "how_its_cells_were_made": "The learned potential PET-OMat-S 1.0 cooled 4 melts of about 100 atoms (starting temperature 2300 to 2600 K) at 63 to 72 K/ps, with its pressure corrected to DFT's, to 45% of their starting temperature, and then to 300 K in a few ps. VASP, in r²SCAN at one k-point, with collinear spin from a ferromagnetic start, then relaxed each glass's atoms and volume at 0 K. So fast a quench leaves more disorder than a real glass has, and the composition may really crystallise or unmix.", "cell": "Number 2 of 4. One cell's values scatter about the glass's.", "atoms_in_the_cell": {"B": 11, "Fe": 74, "P": 13, "W": 5}, "structure": {"method": "A learned potential's quench, relaxed in r²SCAN by VASP.", "cubic_cell_side_angstrom": 10.562, "positions_angstrom": {"B": [[6.0, 4.28, 9.06], [0.14, 6.8, 3.66], [9.99, 6.9, 5.37], [3.7, 7.59, 8.26], [6.04, 6.45, 6.53], [2.42, 0.38, 7.13], [0.8, 6.74, 1.96], [7.17, 9.28, 6.91], [9.6, 0.1, 5.08], [3.49, 7.91, 1.73], [8.07, 8.08, 9.94]], "Fe": [[9.66, 4.19, 9.83], [5.47, 6.12, 8.45], [7.24, 3.02, 10.21], [1.44, 3.48, 4.93], [1.68, 0.25, 9.01], [5.25, 7.18, 1.88], [7.06, 9.67, 8.83], [1.63, 0.82, 5.15], [8.29, 9.56, 3.56], [3.46, 4.92, 4.41], [9.58, 5.74, 1.94], [3.9, 6.19, 6.55], [3.72, 2.96, 6.01], [9.54, 1.73, 0.53], [1.84, 10.31, 2.6], [7.57, 7.4, 7.93], [0.36, 10.18, 0.44], [3.93, 9.71, 8.64], [5.12, 5.19, 0.26], [7.98, 1.42, 4.34], [9.58, 3.04, 3.18], [3.88, 4.12, 8.33], [7.52, 1.5, 1.86], [0.78, 3.73, 1.0], [0.25, 10.47, 6.93], [5.9, 5.93, 4.44], [1.9, 6.37, 8.04], [1.71, 8.29, 1.01], [8.93, 8.85, 6.07], [2.88, 5.91, 1.71], [8.55, 7.07, 3.86], [10.2, 8.56, 2.36], [8.14, 3.19, 6.16], [0.09, 7.69, 7.13], [10.07, 0.56, 2.92], [7.73, 7.65, 1.6], [9.4, 2.34, 8.17], [10.35, 4.65, 6.95], [10.13, 2.11, 5.57], [6.26, 9.8, 1.69], [4.05, 0.09, 5.89], [1.49, 6.27, 5.4], [5.88, 0.53, 10.29], [4.0, 1.6, 7.98], [3.53, 1.81, 3.85], [1.18, 4.97, 3.08], [6.3, 10.02, 5.07], [4.75, 2.89, 10.24], [5.58, 3.33, 3.87], [9.87, 4.97, 4.56], [5.27, 8.38, 7.15], [4.53, 1.25, 1.65], [7.14, 5.14, 2.27], [9.8, 6.38, 8.82], [6.97, 7.84, 5.47], [5.88, 4.35, 6.48], [6.46, 2.4, 8.07], [4.32, 9.54, 2.98], [9.91, 7.63, 0.28], [3.26, 3.46, 1.98], [1.07, 6.01, 10.53], [1.45, 2.29, 7.34], [1.27, 4.21, 8.88], [1.38, 8.36, 9.25], [8.2, 5.92, 6.17], [3.81, 9.53, 0.56], [2.23, 7.5, 3.36], [8.49, 9.89, 0.79], [1.93, 1.48, 0.98], [7.91, 4.58, 8.14], [5.89, 1.85, 5.74], [3.47, 6.99, 10.19], [8.22, 0.62, 6.78], [4.33, 7.78, 4.84]], "P": [[4.87, 5.02, 2.51], [8.61, 3.76, 1.24], [6.34, 8.21, 3.44], [8.1, 0.94, 9.52], [2.75, 9.47, 4.5], [5.82, 1.02, 3.48], [2.89, 4.49, 10.45], [3.57, 0.97, 10.11], [1.25, 2.19, 3.04], [5.79, 0.18, 7.35], [2.21, 4.52, 6.76], [0.7, 2.21, 9.68], [7.62, 4.46, 4.39]], "W": [[9.54, 9.38, 8.8], [7.53, 5.87, 10.29], [2.39, 8.68, 6.74], [5.83, 8.03, 10.1], [0.38, 8.88, 4.7]]}}, "density": {"method": "The volume that VASP's r²SCAN gave after the learned potential's quench.", "known_error": "Against 31 measured amorphous metals it was 3% high on average, and its root-mean-square error in a change was 9%.", "g_per_cm3": 7.85}}